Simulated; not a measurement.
{"formula": "SbSe2", "space_group": "C2/m", "property": "shifts of the vibrations at Γ with pressure", "method": {"name": "harmonic modes at Γ, from force constants by displacements in r²SCAN+rVV10, in cells with 2% less and more volume, with the shape and atoms relaxed", "program": "The DFT code, with our own scripts for the modes and their slopes", "known_error": "In our tests on 14 insulators without moments, half of 62 measured slopes, all under 10 cm⁻¹ per GPa, were met within 0.4, and nine in ten within 1.1."}, "notes": ["A Grüneisen parameter is −d ln ν/d ln V, and a slope is that times the frequency over the bulk modulus, both at zero pressure and 0 K.", "Under 50 cm⁻¹ neither a Grüneisen parameter nor a slope counts as a value, since a small error in the forces can change them much.", "In our tests, two codes' Grüneisen parameters differed by up to 0.15 for lines above 170 cm⁻¹, and mostly by up to 0.4 for those from 90 to 150, and none under 90 was compared. For a line near 90 cm⁻¹ that pressure softens fast, they were −5.9 and −4.4.", "Polar modes are taken at their transverse frequencies.", "The cell's angles change too, so the axes' changes needn't add up to the volume's.", "The values leave out spin–orbit coupling.", "The remaining notes are on the crystal's structure and ground state.", "Without spin–orbit coupling, a narrow gap in r²SCAN+rVV10 of a compound of Sb, Te, Hg or Tl can be too wide as well as too narrow."], "caution": "The crystal's structure or ground state is in some doubt; see the notes after the results.", "values": {"highest_mode_slope_cm-1_per_GPa": 0.7, "highest_mode_gruneisen_parameter": 0.06, "least_gruneisen_parameter_of_modes_from_50_cm-1": -0.2, "modes": [{"frequency_cm-1": 41, "symmetry": "Au", "allowed_in": "infrared", "gruneisen_parameter": null, "slope_cm-1_per_GPa": null, "kinetic_energy_and_motion": "Sb 56%, Se 44%"}, {"frequency_cm-1": 51, "symmetry": "Bg", "allowed_in": "Raman", "gruneisen_parameter": 1.3, "slope_cm-1_per_GPa": 3.0, "kinetic_energy_and_motion": "Sb 95%"}, {"frequency_cm-1": 56, "symmetry": "Ag", "allowed_in": "Raman", "gruneisen_parameter": 0.9, "slope_cm-1_per_GPa": 2.1, "kinetic_energy_and_motion": "Se 51%, Sb 49%"}, {"frequency_cm-1": 70, "symmetry": "Bg", "allowed_in": "Raman", "gruneisen_parameter": 1.1, "slope_cm-1_per_GPa": 3.5, "kinetic_energy_and_motion": "Se 96%"}, {"frequency_cm-1": 82, "symmetry": "Bu", "allowed_in": "infrared", "gruneisen_parameter": 0.1, "slope_cm-1_per_GPa": 0.5, "kinetic_energy_and_motion": "Se 83%, Sb 17%"}, {"frequency_cm-1": 104, "symmetry": "Ag", "allowed_in": "Raman", "gruneisen_parameter": 0.1, "slope_cm-1_per_GPa": 0.6, "kinetic_energy_and_motion": "Sb 50%, Se 50%"}, {"frequency_cm-1": 112, "symmetry": "Au", "allowed_in": "infrared", "gruneisen_parameter": 0.4, "slope_cm-1_per_GPa": 2.0, "kinetic_energy_and_motion": "Se 100%"}, {"frequency_cm-1": 136, "symmetry": "Bu", "allowed_in": "infrared", "gruneisen_parameter": 0.8, "slope_cm-1_per_GPa": 5.1, "kinetic_energy_and_motion": "Se 96%"}, {"frequency_cm-1": 137, "symmetry": "Bg", "allowed_in": "Raman", "gruneisen_parameter": 0.2, "slope_cm-1_per_GPa": 1.2, "kinetic_energy_and_motion": "Se 99%"}, {"frequency_cm-1": 146, "symmetry": "Bu", "allowed_in": "infrared", "gruneisen_parameter": 0.3, "slope_cm-1_per_GPa": 1.7, "kinetic_energy_and_motion": "Se 51%, Sb 49%"}, {"frequency_cm-1": 158, "symmetry": "Ag", "allowed_in": "Raman", "gruneisen_parameter": 0.4, "slope_cm-1_per_GPa": 3.1, "kinetic_energy_and_motion": "Se 63%, Sb 37%"}, {"frequency_cm-1": 171, "symmetry": "Ag", "allowed_in": "Raman", "gruneisen_parameter": 0.39, "slope_cm-1_per_GPa": 3.0, "kinetic_energy_and_motion": "Se 65%, Sb 35%"}, {"frequency_cm-1": 216, "symmetry": "Ag", "allowed_in": "Raman", "gruneisen_parameter": 0.18, "slope_cm-1_per_GPa": 1.7, "kinetic_energy_and_motion": "Se 73%, Sb 27%"}, {"frequency_cm-1": 221, "symmetry": "Bu", "allowed_in": "infrared", "gruneisen_parameter": -0.2, "slope_cm-1_per_GPa": -2.0, "kinetic_energy_and_motion": "Se 57%, Sb 43%"}, {"frequency_cm-1": 264, "symmetry": "Ag", "allowed_in": "Raman", "gruneisen_parameter": 0.06, "slope_cm-1_per_GPa": 0.7, "kinetic_energy_and_motion": "Se 99%; stretches Se–Se"}], "bulk_modulus_GPa": 23, "percent_change_of_axes_for_1_percent_of_volume": {"a": 0.53, "b": 0.19, "c": 0.5}}, "structure": {"cell": {"a": 11.287, "b": 4.031, "c": 7.951, "beta": 109.73}, "sites": [["Sb", "4i", 0.1056, 0, 0.3264], ["Se", "4i", 0.3463, 0, 0.3961], ["Se", "4i", 0.389, 0, 0.927]], "relaxed_in": "r²SCAN+rVV10", "starting_structure": "a calculated one from the Alexandria database"}, "ground_state": {"method": "r²SCAN+rVV10", "program": "dft", "energy_above_hull_meV_per_atom": 10, "magnetic_order": "none"}, "notes_on_the_results": {"notes": ["A separate calculation of its harmonic spectrum, by frozen waves, found no imaginary mode at its own wavevectors.", "The remaining notes are on the crystal's structure and ground state.", "The crystal lies 10 meV per atom above another structure of this formula, one built by analogy with a form of BiSe₂, in space group C2/m too but with its atoms arranged differently."]}, "run_times": {"this_property": ["r²SCAN+rVV10 relaxation in a fixed cell, 9 runs (6 atoms, 240 k-points): from 6 s (1 step) to 17 s (6 steps) on 16 vCPUs, summing to 96 s.", "r²SCAN+rVV10 finite-difference Γ-point phonons with their ground state, 4 runs (6 atoms): from 31 s (144 k-points) to 1.8 min (576 k-points) on 16 vCPUs (AMD EPYC), summing to 5.0 min.", "Together these used 1.7 vCPU-hours."]}}